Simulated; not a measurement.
{"formula": "Rh3CuB2", "space_group": "Ibam", "property": "optical response and colour of a metal", "method": {"name": "r²SCAN", "program": "dft", "known_error": "In our tests on 21 metals, its reflectance near 633 nm missed the measured one by 4 percentage points in the median, but by 19 to 28 in copper, TiN and AuAl₂, and in an earlier test by 38 in VN."}, "notes": ["The spectrum is that of independent particles, without local fields or spin–orbit coupling. The free electrons' damping isn't calculated, but taken as 0.1 eV. The transitions between bands are smeared by 0.1 eV, and their lifetimes, which would smooth peaks and dips, are left out.", "A reflectance is a flat surface's at normal incidence, and the colour is that of its mirror reflection in daylight. They and ε are means over polarisations. The film is free-standing and has that mean ε, and the sunlight is AM1.5G. The sphere is far smaller than the wavelength, and a value for a range is a mean over photon energy.", "The lowest plasmon is taken as the first energy at which ε₁ rises through zero with an ε₂ under 2, or under 5 if that zero is sharp. The strongest peak of energy loss can lie far higher. Over 8 eV ε₁ often grazes zero, so the plasmon can be many eV wide, and another zero could have counted. Its energy hasn't been tested against measurement."], "structure": {"cell": {"a": 5.094, "b": 9.965, "c": 5.422}, "sites": [["Rh", "4a", 0, 0, 0.25], ["Rh", "8g", 0, 0.278, 0.25], ["Cu", "4d", 0.5, 0, 0], ["B", "8j", 0.1913, 0.1439, 0]], "relaxed_in": "r²SCAN", "starting_structure": "a calculated one from the Alexandria database"}, "values": {"unscreened_plasma_energy_of_free_electrons_eV": 4.52, "least_unscreened_plasma_energy_over_polarisations_eV": 3.98, "polarisation_of_plasmon_and_onset": "along c", "lowest_plasmon_eV": 18.28, "interband_onset_eV": null, "reflectance_percent": {"450 nm": 46, "550 nm": 51, "633 nm": 56, "650 nm": 57}, "permittivity_at_633_nm": {"ε1": -3.4, "ε2": 18}, "interband_ε2": {"0.5 eV": 63, "0.75 eV": 34, "1 eV": 36, "1.25 eV": 33, "1.5 eV": 25, "2 eV": 18, "3 eV": 13, "5 eV": 9.4}, "plasmonic_quality_−ε1/ε2_at_633_nm": 0.18, "colour_CIELAB": {"L*": 77, "a*": 2, "b*": 6, "C*": 6}, "sunlight_absorbed_by_an_opaque_piece_percent": 41, "daylight_through_a_10_nm_film_percent": 28, "width_of_hyperbolic_range_eV": 0.0, "absorption_of_a_small_sphere_in_water_um2_per_um3": {"400 to 700 nm": 17, "700 to 1350 nm": 5.1}, "mean_interband_ε2_from_800_to_2500_nm": 36}, "ground_state": {"method": "r²SCAN", "program": "dft", "energy_above_hull_meV_per_atom": 31, "magnetic_order": "none"}, "notes_on_the_results": {"notes": ["The free electrons' plasma energy is 4.52 eV (4.7 along a, 4.0 along b and 4.9 along c). The plasmon is given for light polarised along c, where the crystal conducts best. That polarisation's ε₁ first rises through zero at 2.22 eV, but with an ε₂ of 12 that is too damped to count as a plasmon. The lowest zero that is sharp, or has little loss, is the plasmon at 18.28 eV.", "For light polarised along c, the ε₂ of the transitions between bands is already over 1 at 0.3 eV, the lowest energy that is looked at, so no onset is given. A clear window, in which it stays under 1 just above the plasmon, is looked for only where the plasmon lies under 5 eV.", "At 633 nm, depending on the polarisation, it reflects 60% along a, 56% along b and 52% along c, a contrast of 8 points.", "The absorption of a small sphere of it in water has no strong, clear peak between 0.5 and 5 eV, but rises to 50 μm² per μm³ by 5 eV. The sphere's plasmon needs ε₁ near −3.5 and a small ε₂.", "From 2.23 eV to 3.52 eV, ε₁ is negative for one polarisation and positive for another, and that is the widest of several such stretches. But to count as hyperbolic it has to be larger in size than ε₂ in both, and no such range is 0.05 eV wide. Within that stretch it comes nearest at 2.48 eV, where ε is −3.2 + 16i along a, 0.11 + 13i along b and 2.3 + 11i along c."]}, "run_times": {"this_property": ["r²SCAN single point with independent-particle optics (12 atoms, 432 k-points, 154 bands, k·p interpolation between the k-points): 3.1 min on 4 vCPUs (Intel Xeon)."]}}